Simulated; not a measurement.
{"material": "amorphous Si₀.₉Be₀.₁O₁.₁₆N₀.₅ on GaN", "family": "amorphous insulators on GaN and silicon carbide", "design": {"channel": "GaN", "host": "Si", "guest": "Be", "share": 0.1, "nitrogen": 0.3}, "what": "one periodic stack of amorphous Si₀.₉Be₀.₁O₁.₁₆N₀.₅ and GaN(0001), with two interfaces", "formula": "Be5Ga120H18N146O63Si44", "method": "Quenched from the melt with the learned potential PET-MAD, and partly relaxed in r²SCAN with the channel's inner planes held. The barriers use this stack's line-up, HSE06 edges for the channel, and dielectric-dependent PBE0 edges for the vibrating glass. The channel is two mirrored halves, whose backs are capped with hydrogen and face each other across a gap.", "check_against_measurements": {"summary": "Barriers for holes were compared with 18 photoemission values from three groups, mostly of simple oxides on GaN. A change of insulator within one group's values was 0.63 eV off, against 1.03 eV for predicting no change, but among the metal oxides alone it was hardly better than predicting no change. Barriers for electrons failed the same check (1.6 eV off, no better than no change), and oxynitrides, the interface's own dipole and the other properties are unchecked.", "properties": {"barrier for holes": {"bar": "missed, with an error in a change of 0.63 eV, where 0.5 was allowed and predicting no change gives 1.03", "least_change_taken_as_resolved": "0.65 eV"}}, "failed": {"barrier for electrons": "an error in a change of 1.63 eV, against a bar of 0.50 and 1.60 for predicting no change"}}, "known_limit": "Against 12 measured cases on GaN and SiC, ten of this method's conduction edges were within about 0.8 eV, as often high as low. MgO's was about 3 eV too low, and that of an oxide of Al and Ti 1.5 eV too high. So a change in the barrier for electrons between insulators was no better than predicting none.", "caveats": ["By our own rule, a cell is partly crystallised if its cations' strongest Bragg peak is over half a perfect crystal's. Glassy ones have 0.15 to 0.4 of it, and some lie between.", "The hybrid's gaps of these glasses can miss those of real films by about 2 eV either way. Silica's is 9.9 eV against a measured 8.9 (Afanas'ev and Stesmans, 2000), and MgO's barriers on GaN are 2.3 eV for holes and 0.1 for electrons, against a measured 1.2 and 2.8 (Supardan and colleagues, 2019)."], "against_photoemission": "This very pair wasn't compared. In the check's SiO₂ on GaN, the barrier for holes is within 0.1 eV of the median of 2 series of measurements (whose values span 1.2 eV). Nitrogen moves the valence edge, and this design may miss by another amount.", "quench_ps": 13.8, "partly_crystallised": false, "strongest_bragg_peak_of_the_cations": 0.18, "barriers_ev": {"electrons": null, "holes": null}, "r2scan_gap_at_one_k_point_ev": 0.068, "largest_force_left_ev_angstrom": 0.11, "structure_from_learned_potential": {"lattice_angstrom": [[9.567, 5.524, 0.0], [-9.567, 5.524, 0.0], [0.0, 0.0, 47.14]], "sites_fractional": [["Ga", 0.0045, 0.4992, 0.5942], ["Ga", 0.1693, 0.8474, 0.5987], ["Ga", 0.9966, 0.0011, 0.5951], ["Ga", 0.1732, 0.3318, 0.594], ["Ga", 0.3274, 0.6717, 0.5965], ["Ga", 0.3376, 0.1696, 0.5922], ["Ga", 0.5099, 0.4979, 0.5959], ["Ga", 0.6631, 0.8229, 0.5914], ["Ga", 0.51, 0.0031, 0.5952], ["Ga", 0.6625, 0.3237, 0.593], ["Ga", 0.839, 0.6663, 0.5939], ["Ga", 0.8369, 0.1698, 0.594], ["N", 0.1617, 0.6731, 0.5823], ["N", 0.3406, 0.9997, 0.5828], ["N", 0.1643, 0.1632, 0.5803], ["N", 0.3408, 0.5058, 0.5847], ["N", 0.497, 0.8317, 0.5817], ["N", 0.502, 0.3345, 0.579], ["N", 0.6716, 0.6603, 0.5801], ["N", 0.8298, 0.9976, 0.5821], ["N", 0.6705, 0.1621, 0.5796], ["N", 0.8342, 0.4942, 0.583], ["N", 0.0007, 0.8364, 0.5816], ["N", 0.007, 0.3354, 0.5808], ["Ga", 0.1659, 0.6682, 0.5405], ["Ga", 0.3339, 0.9988, 0.5404], ["Ga", 0.1658, 0.166, 0.5394], ["Ga", 0.3352, 0.5014, 0.541], ["Ga", 0.4986, 0.8333, 0.5399], ["Ga", 0.5002, 0.3339, 0.5388], ["Ga", 0.667, 0.6647, 0.5392], ["Ga", 0.8337, 0.0001, 0.5399], ["Ga", 0.6667, 0.1655, 0.539], ["Ga", 0.8334, 0.499, 0.5402], ["Ga", 0.0007, 0.8341, 0.5402], ["Ga", 0.0008, 0.3337, 0.5396], ["N", 0.0, 0.5, 0.5265], ["N", 0.1667, 0.8333, 0.5265], ["N", 0.0, 0.0, 0.5265], ["N", 0.1667, 0.3333, 0.5265], ["N", 0.3333, 0.6667, 0.5265], ["N", 0.3333, 0.1667, 0.5265], ["N", 0.5, 0.5, 0.5265], ["N", 0.6667, 0.8333, 0.5265], ["N", 0.5, 0.0, 0.5265], ["N", 0.6667, 0.3333, 0.5265], ["N", 0.8333, 0.6667, 0.5265], ["N", 0.8333, 0.1667, 0.5265], ["Ga", 0.0, 0.5, 0.485], ["Ga", 0.1667, 0.8333, 0.485], ["Ga", 0.0, 0.0, 0.485], ["Ga", 0.1667, 0.3333, 0.485], ["Ga", 0.3333, 0.6667, 0.485], ["Ga", 0.3333, 0.1667, 0.485], ["Ga", 0.5, 0.5, 0.485], ["Ga", 0.6667, 0.8333, 0.485], ["Ga", 0.5, 0.0, 0.485], ["Ga", 0.6667, 0.3333, 0.485], ["Ga", 0.8333, 0.6667, 0.485], ["Ga", 0.8333, 0.1667, 0.485], ["N", 0.1667, 0.6667, 0.4714], ["N", 0.3333, 1.0, 0.4714], ["N", 0.1667, 0.1667, 0.4714], ["N", 0.3333, 0.5, 0.4714], ["N", 0.5, 0.8333, 0.4714], ["N", 0.5, 0.3333, 0.4714], ["N", 0.6667, 0.6667, 0.4714], ["N", 0.8333, 1.0, 0.4714], ["N", 0.6667, 0.1667, 0.4714], ["N", 0.8333, 0.5, 0.4714], ["N", 0.0, 0.8333, 0.4714], ["N", 1.0, 0.3333, 0.4714], ["Ga", 0.1667, 0.6667, 0.4299], ["Ga", 0.3333, 1.0, 0.4299], ["Ga", 0.1667, 0.1667, 0.4299], ["Ga", 0.3333, 0.5, 0.4299], ["Ga", 0.5, 0.8333, 0.4299], ["Ga", 0.5, 0.3333, 0.4299], ["Ga", 0.6667, 0.6667, 0.4299], ["Ga", 0.8333, 1.0, 0.4299], ["Ga", 0.6667, 0.1667, 0.4299], ["Ga", 0.8333, 0.5, 0.4299], ["Ga", 0.0, 0.8333, 0.4299], ["Ga", 1.0, 0.3333, 0.4299], ["N", 0.0, 0.5, 0.4163], ["N", 0.1667, 0.8333, 0.4163], ["N", 0.0, 0.0, 0.4163], ["N", 0.1667, 0.3333, 0.4163], ["N", 0.3333, 0.6667, 0.4163], ["N", 0.3333, 0.1667, 0.4163], ["N", 0.5, 0.5, 0.4163], ["N", 0.6667, 0.8333, 0.4163], ["N", 0.5, 0.0, 0.4163], ["N", 0.6667, 0.3333, 0.4163], ["N", 0.8333, 0.6667, 0.4163], ["N", 0.8333, 0.1667, 0.4163], ["Ga", 0.0, 0.5, 0.3748], ["Ga", 0.1667, 0.8333, 0.3748], ["Ga", 0.0, 0.0, 0.3748], ["Ga", 0.1667, 0.3333, 0.3748], ["Ga", 0.3333, 0.6667, 0.3748], ["Ga", 0.3333, 0.1667, 0.3748], ["Ga", 0.5, 0.5, 0.3748], ["Ga", 0.6667, 0.8333, 0.3748], ["Ga", 0.5, 0.0, 0.3748], ["Ga", 0.6667, 0.3333, 0.3748], ["Ga", 0.8333, 0.6667, 0.3748], ["Ga", 0.8333, 0.1667, 0.3748], ["N", 0.1667, 0.6667, 0.3612], ["N", 0.3333, 1.0, 0.3612], ["N", 0.1667, 0.1667, 0.3612], ["N", 0.3333, 0.5, 0.3612], ["N", 0.5, 0.8333, 0.3612], ["N", 0.5, 0.3333, 0.3612], ["N", 0.6667, 0.6667, 0.3612], ["N", 0.8333, 1.0, 0.3612], ["N", 0.6667, 0.1667, 0.3612], ["N", 0.8333, 0.5, 0.3612], ["N", 0.0, 0.8333, 0.3612], ["N", 1.0, 0.3333, 0.3612], ["H", 0.3333, 1.0, 0.3396], ["H", 0.1667, 0.1667, 0.3396], ["H", 0.3333, 0.5, 0.3396], ["H", 0.5, 0.8333, 0.3396], ["H", 0.6667, 0.6667, 0.3396], ["H", 0.6667, 0.1667, 0.3396], ["H", 0.8333, 0.5, 0.3396], ["H", 0.0, 0.8333, 0.3396], ["H", 1.0, 0.3333, 0.3396], ["Ga", 0.997, 0.4984, 0.999], ["Ga", 0.1651, 0.8385, 0.998], ["Ga", 0.9949, 0.9947, 0.0002], ["Ga", 0.1761, 0.3499, 0.9996], ["Ga", 0.3316, 0.6804, 0.9967], ["Ga", 0.3381, 0.1686, 0.0036], ["Ga", 0.4987, 0.5017, 0.0008], ["Ga", 0.6676, 0.8318, 0.0021], ["Ga", 0.5093, 0.0042, 0.0051], ["Ga", 0.6566, 0.3258, 0.9985], ["Ga", 0.8284, 0.6583, 0.0016], ["Ga", 0.8352, 0.1654, 0.0018], ["N", 0.1623, 0.67, 0.0122], ["N", 0.3356, 0.0014, 0.0145], ["N", 0.1666, 0.17, 0.0092], ["N", 0.3362, 0.5133, 0.0135], ["N", 0.5011, 0.8325, 0.0142], ["N", 0.4986, 0.3352, 0.0148], ["N", 0.6646, 0.6626, 0.0151], ["N", 0.8362, 0.9988, 0.0149], ["N", 0.6728, 0.1726, 0.0153], ["N", 0.8272, 0.4907, 0.0125], ["N", 0.9983, 0.8317, 0.0134], ["N", 0.0044, 0.3341, 0.013], ["Ga", 0.1666, 0.6672, 0.0541], ["Ga", 0.3328, 0.999, 0.056], ["Ga", 0.1659, 0.1674, 0.0551], ["Ga", 0.3345, 0.503, 0.0549], ["Ga", 0.4993, 0.8312, 0.0556], ["Ga", 0.5014, 0.3347, 0.0559], ["Ga", 0.6662, 0.6657, 0.0558], ["Ga", 0.8335, 0.9995, 0.0559], ["Ga", 0.6681, 0.1687, 0.0561], ["Ga", 0.8324, 0.498, 0.0546], ["Ga", 0.0002, 0.8327, 0.0551], ["Ga", 0.0007, 0.334, 0.0549], ["N", 0.0, 0.5, 0.0687], ["N", 0.1667, 0.8333, 0.0687], ["N", 0.0, 0.0, 0.0687], ["N", 0.1667, 0.3333, 0.0687], ["N", 0.3333, 0.6667, 0.0687], ["N", 0.3333, 0.1667, 0.0687], ["N", 0.5, 0.5, 0.0687], ["N", 0.6667, 0.8333, 0.0687], ["N", 0.5, 0.0, 0.0687], ["N", 0.6667, 0.3333, 0.0687], ["N", 0.8333, 0.6667, 0.0687], ["N", 0.8333, 0.1667, 0.0687], ["Ga", 0.0, 0.5, 0.1102], ["Ga", 0.1667, 0.8333, 0.1102], ["Ga", 0.0, 0.0, 0.1102], ["Ga", 0.1667, 0.3333, 0.1102], ["Ga", 0.3333, 0.6667, 0.1102], ["Ga", 0.3333, 0.1667, 0.1102], ["Ga", 0.5, 0.5, 0.1102], ["Ga", 0.6667, 0.8333, 0.1102], ["Ga", 0.5, 0.0, 0.1102], ["Ga", 0.6667, 0.3333, 0.1102], ["Ga", 0.8333, 0.6667, 0.1102], ["Ga", 0.8333, 0.1667, 0.1102], ["N", 0.1667, 0.6667, 0.1238], ["N", 0.3333, 1.0, 0.1238], ["N", 0.1667, 0.1667, 0.1238], ["N", 0.3333, 0.5, 0.1238], ["N", 0.5, 0.8333, 0.1238], ["N", 0.5, 0.3333, 0.1238], ["N", 0.6667, 0.6667, 0.1238], ["N", 0.8333, 1.0, 0.1238], ["N", 0.6667, 0.1667, 0.1238], ["N", 0.8333, 0.5, 0.1238], ["N", 0.0, 0.8333, 0.1238], ["N", 1.0, 0.3333, 0.1238], ["Ga", 0.1667, 0.6667, 0.1653], ["Ga", 0.3333, 1.0, 0.1653], ["Ga", 0.1667, 0.1667, 0.1653], ["Ga", 0.3333, 0.5, 0.1653], ["Ga", 0.5, 0.8333, 0.1653], ["Ga", 0.5, 0.3333, 0.1653], ["Ga", 0.6667, 0.6667, 0.1653], ["Ga", 0.8333, 1.0, 0.1653], ["Ga", 0.6667, 0.1667, 0.1653], ["Ga", 0.8333, 0.5, 0.1653], ["Ga", 0.0, 0.8333, 0.1653], ["Ga", 1.0, 0.3333, 0.1653], ["N", 0.0, 0.5, 0.1789], ["N", 0.1667, 0.8333, 0.1789], ["N", 0.0, 0.0, 0.1789], ["N", 0.1667, 0.3333, 0.1789], ["N", 0.3333, 0.6667, 0.1789], ["N", 0.3333, 0.1667, 0.1789], ["N", 0.5, 0.5, 0.1789], ["N", 0.6667, 0.8333, 0.1789], ["N", 0.5, 0.0, 0.1789], ["N", 0.6667, 0.3333, 0.1789], ["N", 0.8333, 0.6667, 0.1789], ["N", 0.8333, 0.1667, 0.1789], ["Ga", 0.0, 0.5, 0.2204], ["Ga", 0.1667, 0.8333, 0.2204], ["Ga", 0.0, 0.0, 0.2204], ["Ga", 0.1667, 0.3333, 0.2204], ["Ga", 0.3333, 0.6667, 0.2204], ["Ga", 0.3333, 0.1667, 0.2204], ["Ga", 0.5, 0.5, 0.2204], ["Ga", 0.6667, 0.8333, 0.2204], ["Ga", 0.5, 0.0, 0.2204], ["Ga", 0.6667, 0.3333, 0.2204], ["Ga", 0.8333, 0.6667, 0.2204], ["Ga", 0.8333, 0.1667, 0.2204], ["N", 0.1667, 0.6667, 0.234], ["N", 0.3333, 1.0, 0.234], ["N", 0.1667, 0.1667, 0.234], ["N", 0.3333, 0.5, 0.234], ["N", 0.5, 0.8333, 0.234], ["N", 0.5, 0.3333, 0.234], ["N", 0.6667, 0.6667, 0.234], ["N", 0.8333, 1.0, 0.234], ["N", 0.6667, 0.1667, 0.234], ["N", 0.8333, 0.5, 0.234], ["N", 0.0, 0.8333, 0.234], ["N", 1.0, 0.3333, 0.234], ["H", 0.3333, 1.0, 0.2556], ["H", 0.1667, 0.1667, 0.2556], ["H", 0.3333, 0.5, 0.2556], ["H", 0.5, 0.8333, 0.2556], ["H", 0.6667, 0.6667, 0.2556], ["H", 0.6667, 0.1667, 0.2556], ["H", 0.8333, 0.5, 0.2556], ["H", 0.0, 0.8333, 0.2556], ["H", 1.0, 0.3333, 0.2556], ["Si", 0.5905, 0.6559, 0.9026], ["Si", 0.7737, 0.1419, 0.7171], ["O", 0.7949, 0.2138, 0.8704], ["Si", 0.176, 0.0702, 0.6456], ["N", 0.3023, 0.9394, 0.7659], ["N", 0.5537, 0.189, 0.778], ["Be", 0.6247, 0.2591, 0.694], ["Si", 0.2375, 0.7781, 0.7796], ["O", 0.7815, 0.1671, 0.7845], ["O", 0.8093, 0.651, 0.9626], ["N", 0.02, 0.4059, 0.789], ["O", 0.5546, 0.7072, 0.7659], ["O", 0.5921, 0.5044, 0.7405], ["O", 0.5959, 0.243, 0.6277], ["Si", 0.0918, 0.3055, 0.8026], ["O", 0.991, 0.4725, 0.9609], ["Si", 0.7255, 0.4772, 0.7372], ["Si", 0.0843, 0.4374, 0.9401], ["N", 0.7171, 0.2088, 0.9228], ["O", 0.4243, 0.0254, 0.9237], ["O", 0.5645, 0.4611, 0.6331], ["Si", 0.5912, 0.8158, 0.8461], ["Si", 0.8059, 0.7205, 0.7016], ["O", 0.6795, 0.3355, 0.7219], ["N", 0.2039, 0.9087, 0.9594], ["O", 0.8169, 0.9323, 0.768], ["O", 0.6959, 0.5954, 0.6812], ["O", 0.6296, 0.3243, 0.8796], ["O", 0.7959, 0.0141, 0.9151], ["O", 0.256, 0.3713, 0.8097], ["O", 0.0882, 0.6712, 0.7632], ["N", 0.9783, 0.2043, 0.8303], ["O", 0.4154, 0.585, 0.7203], ["N", 0.3296, 0.1935, 0.6311], ["Si", 0.795, 0.9051, 0.893], ["O", 0.4422, 0.0623, 0.8398], ["Si", 0.0009, 0.3215, 0.6479], ["O", 0.8517, 0.6701, 0.6342], ["N", 0.7049, 0.7718, 0.721], ["N", 0.5362, 0.4396, 0.7971], ["Si", 0.6187, 0.0695, 0.7742], ["N", 0.7022, 0.1643, 0.6869], ["Si", 0.597, 0.8396, 0.6518], ["O", 0.1439, 0.3195, 0.6335], ["Si", 0.9127, 0.4671, 0.8], ["O", 0.7972, 0.1142, 0.9654], ["N", 0.529, 0.9271, 0.7979], ["Si", 0.3673, 0.4791, 0.9402], ["Si", 0.181, 0.3001, 0.6706], ["O", 0.2277, 0.4681, 0.9602], ["O", 0.057, 0.68, 0.6667], ["N", 0.638, 0.7843, 0.8785], ["N", 0.6493, 0.0139, 0.7413], ["O", 0.6882, 0.814, 0.9644], ["Si", 0.9075, 0.2958, 0.8455], ["O", 0.6685, 0.5513, 0.845], ["O", 0.7689, 0.7098, 0.8003], ["Si", 0.9449, 0.6702, 0.7579], ["Si", 0.8021, 0.7831, 0.9515], ["Si", 0.4773, 0.7454, 0.7908], ["O", 0.9801, 0.822, 0.7699], ["O", 0.6172, 0.7506, 0.6278], ["Si", 0.0552, 0.527, 0.8847], ["O", 0.4541, 0.4513, 0.9638], ["N", 0.9363, 0.9784, 0.871], ["Si", 0.7548, 0.3046, 0.8921], ["Si", 0.0664, 0.9353, 0.874], ["O", 0.962, 0.9218, 0.9575], ["Si", 0.4184, 0.9155, 0.8263], ["Si", 0.4958, 0.2894, 0.6448], ["Si", 0.3772, 0.0908, 0.7806], ["O", 0.5628, 0.5057, 0.8936], ["N", 0.9299, 0.8446, 0.6792], ["N", 0.3111, 0.6765, 0.7821], ["Be", 0.6207, 0.3602, 0.7853], ["N", 0.421, 0.3101, 0.8481], ["Si", 0.3809, 0.3328, 0.8127], ["O", 0.5687, 0.2592, 0.9631], ["Si", 0.1159, 0.9702, 0.9393], ["Si", 0.5666, 0.1419, 0.9423], ["Si", 0.3449, 0.1342, 0.8413], ["Si", 0.6251, 0.596, 0.8148], ["Si", 0.9261, 0.2618, 0.767], ["O", 0.3341, 0.4406, 0.6742], ["N", 0.8452, 0.2092, 0.633], ["O", 0.5164, 0.2756, 0.6774], ["O", 0.5127, 0.0061, 0.9657], ["Si", 0.9057, 0.0304, 0.8374], ["O", 0.144, 0.5447, 0.9132], ["O", 0.8249, 0.3551, 0.8258], ["N", 0.2424, 0.8152, 0.8177], ["N", 0.8099, 0.492, 0.7728], ["Si", 0.7228, 0.1026, 0.6563], ["O", 0.1319, 0.675, 0.8687], ["O", 0.475, 0.6332, 0.9259], ["Be", 0.9053, 0.9631, 0.6638], ["O", 0.9841, 0.6118, 0.8179], ["O", 0.0716, 0.8988, 0.9077], ["Si", 0.0996, 0.7279, 0.8388], ["N", 0.0365, 0.2995, 0.6808], ["O", 0.0408, 0.2095, 0.7733], ["O", 0.3279, 0.7547, 0.9601], ["O", 0.5758, 0.9736, 0.6389], ["O", 0.0243, 0.81, 0.8519], ["O", 0.4938, 0.7358, 0.675], ["O", 0.7566, 0.9632, 0.6626], ["O", 0.2177, 0.0578, 0.8637], ["Si", 0.1625, 0.6288, 0.6558], ["O", 0.0432, 0.485, 0.6365], ["Si", 0.3686, 0.5896, 0.6884], ["Si", 0.3515, 0.9037, 0.9495], ["O", 0.0098, 0.0378, 0.6356], ["N", 0.8617, 0.6365, 0.726], ["Si", 0.9954, 0.7775, 0.6549], ["O", 0.9631, 0.9669, 0.8136], ["N", 0.0113, 0.2693, 0.9289], ["O", 0.8915, 0.462, 0.8946], ["O", 0.4649, 0.8474, 0.8516], ["O", 0.2294, 0.6023, 0.6838], ["N", 0.3097, 0.1549, 0.8056], ["Si", 0.5618, 0.6335, 0.7367], ["Be", 0.6968, 0.5805, 0.65], ["Be", 0.1479, 0.2428, 0.9243], ["N", 0.1396, 0.9029, 0.6368], ["O", 0.1762, 0.1328, 0.9379], ["O", 0.0483, 0.4212, 0.8602], ["O", 0.1822, 0.1534, 0.6753], ["N", 0.5363, 0.6883, 0.8208], ["O", 0.8523, 0.0467, 0.7142], ["Si", 0.8387, 0.1572, 0.9331], ["O", 0.7662, 0.7646, 0.9163], ["O", 0.2885, 0.7117, 0.6332], ["Si", 0.748, 0.9281, 0.7372], ["Si", 0.5705, 0.4201, 0.8659], ["Si", 0.8809, 0.8605, 0.7879], ["O", 0.7369, 0.9574, 0.8373], ["O", 0.8883, 0.2801, 0.7351], ["O", 0.2837, 0.3722, 0.9158]]}, "structure_after_r2scan": {"lattice_angstrom": [[9.567, 5.524, 0.0], [-9.567, 5.524, 0.0], [0.0, 0.0, 47.14]], "sites_fractional": [["Ga", 0.004, 0.4983, 0.5948], ["Ga", 0.1691, 0.8467, 0.5992], ["Ga", 0.9962, 0.0, 0.5956], ["Ga", 0.1723, 0.3309, 0.5946], ["Ga", 0.3271, 0.6714, 0.597], ["Ga", 0.3368, 0.1691, 0.5928], ["Ga", 0.5098, 0.4974, 0.5963], ["Ga", 0.6621, 0.8228, 0.5919], ["Ga", 0.5096, 0.0036, 0.5962], ["Ga", 0.6617, 0.3229, 0.5934], ["Ga", 0.8387, 0.666, 0.5943], ["Ga", 0.836, 0.1692, 0.5945], ["N", 0.1612, 0.6721, 0.5824], ["N", 0.3399, 0.9994, 0.583], ["N", 0.1637, 0.1628, 0.5805], ["N", 0.3401, 0.5051, 0.5847], ["N", 0.4962, 0.8317, 0.5819], ["N", 0.5013, 0.3339, 0.5791], ["N", 0.6712, 0.6603, 0.5803], ["N", 0.8294, 0.9968, 0.5822], ["N", 0.6697, 0.1616, 0.5798], ["N", 0.8336, 0.4937, 0.5831], ["N", 0.0005, 0.8359, 0.5816], ["N", 0.0064, 0.3349, 0.581], ["Ga", 0.1657, 0.6682, 0.5408], ["Ga", 0.334, 0.9988, 0.5408], ["Ga", 0.1658, 0.166, 0.5397], ["Ga", 0.335, 0.5013, 0.5413], ["Ga", 0.4985, 0.8335, 0.5403], ["Ga", 0.5, 0.3339, 0.5391], ["Ga", 0.667, 0.6646, 0.5395], ["Ga", 0.8337, 0.0001, 0.5402], ["Ga", 0.6664, 0.1652, 0.5393], ["Ga", 0.8334, 0.499, 0.5405], ["Ga", 0.0007, 0.8341, 0.5404], ["Ga", 0.0008, 0.3337, 0.5399], ["N", 0.0, 0.5, 0.5265], ["N", 0.1667, 0.8333, 0.5265], ["N", 0.0, 0.0, 0.5265], ["N", 0.1667, 0.3333, 0.5265], ["N", 0.3333, 0.6667, 0.5265], ["N", 0.3333, 0.1667, 0.5265], ["N", 0.5, 0.5, 0.5265], ["N", 0.6667, 0.8333, 0.5265], ["N", 0.5, 0.0, 0.5265], ["N", 0.6667, 0.3333, 0.5265], ["N", 0.8333, 0.6667, 0.5265], ["N", 0.8333, 0.1667, 0.5265], ["Ga", 0.0, 0.5, 0.485], ["Ga", 0.1667, 0.8333, 0.485], ["Ga", 0.0, 0.0, 0.485], ["Ga", 0.1667, 0.3333, 0.485], ["Ga", 0.3333, 0.6667, 0.485], ["Ga", 0.3333, 0.1667, 0.485], ["Ga", 0.5, 0.5, 0.485], ["Ga", 0.6667, 0.8333, 0.485], ["Ga", 0.5, 0.0, 0.485], ["Ga", 0.6667, 0.3333, 0.485], ["Ga", 0.8333, 0.6667, 0.485], ["Ga", 0.8333, 0.1667, 0.485], ["N", 0.1667, 0.6667, 0.4714], ["N", 0.3333, 1.0, 0.4714], ["N", 0.1667, 0.1667, 0.4714], ["N", 0.3333, 0.5, 0.4714], ["N", 0.5, 0.8333, 0.4714], ["N", 0.5, 0.3333, 0.4714], ["N", 0.6667, 0.6667, 0.4714], ["N", 0.8333, 1.0, 0.4714], ["N", 0.6667, 0.1667, 0.4714], ["N", 0.8333, 0.5, 0.4714], ["N", 0.0, 0.8333, 0.4714], ["N", 1.0, 0.3333, 0.4714], ["Ga", 0.1667, 0.6667, 0.4299], ["Ga", 0.3333, 1.0, 0.4299], ["Ga", 0.1667, 0.1667, 0.4299], ["Ga", 0.3333, 0.5, 0.4299], ["Ga", 0.5, 0.8333, 0.4299], ["Ga", 0.5, 0.3333, 0.4299], ["Ga", 0.6667, 0.6667, 0.4299], ["Ga", 0.8333, 1.0, 0.4299], ["Ga", 0.6667, 0.1667, 0.4299], ["Ga", 0.8333, 0.5, 0.4299], ["Ga", 0.0, 0.8333, 0.4299], ["Ga", 1.0, 0.3333, 0.4299], ["N", 0.0, 0.5, 0.4163], ["N", 0.1667, 0.8333, 0.4163], ["N", 0.0, 0.0, 0.4163], ["N", 0.1667, 0.3333, 0.4163], ["N", 0.3333, 0.6667, 0.4163], ["N", 0.3333, 0.1667, 0.4163], ["N", 0.5, 0.5, 0.4163], ["N", 0.6667, 0.8333, 0.4163], ["N", 0.5, 0.0, 0.4163], ["N", 0.6667, 0.3333, 0.4163], ["N", 0.8333, 0.6667, 0.4163], ["N", 0.8333, 0.1667, 0.4163], ["Ga", 0.0, 0.5, 0.3748], ["Ga", 0.1667, 0.8333, 0.3748], ["Ga", 0.0, 0.0, 0.3748], ["Ga", 0.1667, 0.3333, 0.3748], ["Ga", 0.3333, 0.6667, 0.3748], ["Ga", 0.3333, 0.1667, 0.3748], ["Ga", 0.5, 0.5, 0.3748], ["Ga", 0.6667, 0.8333, 0.3748], ["Ga", 0.5, 0.0, 0.3748], ["Ga", 0.6667, 0.3333, 0.3748], ["Ga", 0.8333, 0.6667, 0.3748], ["Ga", 0.8333, 0.1667, 0.3748], ["N", 0.1667, 0.6667, 0.3612], ["N", 0.3333, 1.0, 0.3612], ["N", 0.1667, 0.1667, 0.3612], ["N", 0.3333, 0.5, 0.3612], ["N", 0.5, 0.8333, 0.3612], ["N", 0.5, 0.3333, 0.3612], ["N", 0.6667, 0.6667, 0.3612], ["N", 0.8333, 1.0, 0.3612], ["N", 0.6667, 0.1667, 0.3612], ["N", 0.8333, 0.5, 0.3612], ["N", 0.0, 0.8333, 0.3612], ["N", 1.0, 0.3333, 0.3612], ["H", 0.3333, 1.0, 0.3396], ["H", 0.1667, 0.1667, 0.3396], ["H", 0.3333, 0.5, 0.3396], ["H", 0.5, 0.8333, 0.3396], ["H", 0.6667, 0.6667, 0.3396], ["H", 0.6667, 0.1667, 0.3396], ["H", 0.8333, 0.5, 0.3396], ["H", 0.0, 0.8333, 0.3396], ["H", 1.0, 0.3333, 0.3396], ["Ga", 0.9963, 0.4991, 0.9989], ["Ga", 0.1639, 0.8394, 0.998], ["Ga", 0.9942, 0.9954, 0.9996], ["Ga", 0.1755, 0.3512, 0.9989], ["Ga", 0.3298, 0.6805, 0.9965], ["Ga", 0.3396, 0.1704, 0.0018], ["Ga", 0.4972, 0.5021, 0.0005], ["Ga", 0.6667, 0.8329, 0.002], ["Ga", 0.5081, 0.0049, 0.0046], ["Ga", 0.6553, 0.3261, 0.9985], ["Ga", 0.8273, 0.6594, 0.0013], ["Ga", 0.8345, 0.1665, 0.0016], ["N", 0.1613, 0.6707, 0.0123], ["N", 0.3352, 0.0029, 0.0143], ["N", 0.1671, 0.1709, 0.0091], ["N", 0.3353, 0.5143, 0.0135], ["N", 0.5002, 0.8333, 0.0141], ["N", 0.4982, 0.3366, 0.0148], ["N", 0.6635, 0.6632, 0.015], ["N", 0.8359, 0.9998, 0.0148], ["N", 0.6715, 0.1728, 0.0152], ["N", 0.8265, 0.4919, 0.0125], ["N", 0.9972, 0.8324, 0.0134], ["N", 0.0039, 0.3349, 0.013], ["Ga", 0.1665, 0.6673, 0.054], ["Ga", 0.3327, 0.9996, 0.0556], ["Ga", 0.1663, 0.1676, 0.0545], ["Ga", 0.3342, 0.503, 0.0547], ["Ga", 0.4992, 0.8315, 0.0554], ["Ga", 0.5009, 0.3345, 0.0556], ["Ga", 0.666, 0.6657, 0.0556], ["Ga", 0.8337, 0.9997, 0.0556], ["Ga", 0.6679, 0.1686, 0.0559], ["Ga", 0.8322, 0.4982, 0.0545], ["Ga", 0.0, 0.8329, 0.0549], ["Ga", 0.0008, 0.3339, 0.0548], ["N", 0.0, 0.5, 0.0687], ["N", 0.1667, 0.8333, 0.0687], ["N", 0.0, 0.0, 0.0687], ["N", 0.1667, 0.3333, 0.0687], ["N", 0.3333, 0.6667, 0.0687], ["N", 0.3333, 0.1667, 0.0687], ["N", 0.5, 0.5, 0.0687], ["N", 0.6667, 0.8333, 0.0687], ["N", 0.5, 0.0, 0.0687], ["N", 0.6667, 0.3333, 0.0687], ["N", 0.8333, 0.6667, 0.0687], ["N", 0.8333, 0.1667, 0.0687], ["Ga", 0.0, 0.5, 0.1102], ["Ga", 0.1667, 0.8333, 0.1102], ["Ga", 0.0, 0.0, 0.1102], ["Ga", 0.1667, 0.3333, 0.1102], ["Ga", 0.3333, 0.6667, 0.1102], ["Ga", 0.3333, 0.1667, 0.1102], ["Ga", 0.5, 0.5, 0.1102], ["Ga", 0.6667, 0.8333, 0.1102], ["Ga", 0.5, 0.0, 0.1102], ["Ga", 0.6667, 0.3333, 0.1102], ["Ga", 0.8333, 0.6667, 0.1102], ["Ga", 0.8333, 0.1667, 0.1102], ["N", 0.1667, 0.6667, 0.1238], ["N", 0.3333, 1.0, 0.1238], ["N", 0.1667, 0.1667, 0.1238], ["N", 0.3333, 0.5, 0.1238], ["N", 0.5, 0.8333, 0.1238], ["N", 0.5, 0.3333, 0.1238], ["N", 0.6667, 0.6667, 0.1238], ["N", 0.8333, 1.0, 0.1238], ["N", 0.6667, 0.1667, 0.1238], ["N", 0.8333, 0.5, 0.1238], ["N", 0.0, 0.8333, 0.1238], ["N", 1.0, 0.3333, 0.1238], ["Ga", 0.1667, 0.6667, 0.1653], ["Ga", 0.3333, 1.0, 0.1653], ["Ga", 0.1667, 0.1667, 0.1653], ["Ga", 0.3333, 0.5, 0.1653], ["Ga", 0.5, 0.8333, 0.1653], ["Ga", 0.5, 0.3333, 0.1653], ["Ga", 0.6667, 0.6667, 0.1653], ["Ga", 0.8333, 1.0, 0.1653], ["Ga", 0.6667, 0.1667, 0.1653], ["Ga", 0.8333, 0.5, 0.1653], ["Ga", 0.0, 0.8333, 0.1653], ["Ga", 1.0, 0.3333, 0.1653], ["N", 0.0, 0.5, 0.1789], ["N", 0.1667, 0.8333, 0.1789], ["N", 0.0, 0.0, 0.1789], ["N", 0.1667, 0.3333, 0.1789], ["N", 0.3333, 0.6667, 0.1789], ["N", 0.3333, 0.1667, 0.1789], ["N", 0.5, 0.5, 0.1789], ["N", 0.6667, 0.8333, 0.1789], ["N", 0.5, 0.0, 0.1789], ["N", 0.6667, 0.3333, 0.1789], ["N", 0.8333, 0.6667, 0.1789], ["N", 0.8333, 0.1667, 0.1789], ["Ga", 0.0, 0.5, 0.2204], ["Ga", 0.1667, 0.8333, 0.2204], ["Ga", 0.0, 0.0, 0.2204], ["Ga", 0.1667, 0.3333, 0.2204], ["Ga", 0.3333, 0.6667, 0.2204], ["Ga", 0.3333, 0.1667, 0.2204], ["Ga", 0.5, 0.5, 0.2204], ["Ga", 0.6667, 0.8333, 0.2204], ["Ga", 0.5, 0.0, 0.2204], ["Ga", 0.6667, 0.3333, 0.2204], ["Ga", 0.8333, 0.6667, 0.2204], ["Ga", 0.8333, 0.1667, 0.2204], ["N", 0.1667, 0.6667, 0.234], ["N", 0.3333, 1.0, 0.234], ["N", 0.1667, 0.1667, 0.234], ["N", 0.3333, 0.5, 0.234], ["N", 0.5, 0.8333, 0.234], ["N", 0.5, 0.3333, 0.234], ["N", 0.6667, 0.6667, 0.234], ["N", 0.8333, 1.0, 0.234], ["N", 0.6667, 0.1667, 0.234], ["N", 0.8333, 0.5, 0.234], ["N", 0.0, 0.8333, 0.234], ["N", 1.0, 0.3333, 0.234], ["H", 0.3333, 1.0, 0.2556], ["H", 0.1667, 0.1667, 0.2556], ["H", 0.3333, 0.5, 0.2556], ["H", 0.5, 0.8333, 0.2556], ["H", 0.6667, 0.6667, 0.2556], ["H", 0.6667, 0.1667, 0.2556], ["H", 0.8333, 0.5, 0.2556], ["H", 0.0, 0.8333, 0.2556], ["H", 1.0, 0.3333, 0.2556], ["Si", 0.5853, 0.6576, 0.9031], ["Si", 0.7717, 0.142, 0.718], ["O", 0.7925, 0.2183, 0.8709], ["Si", 0.1739, 0.0693, 0.6462], ["N", 0.3015, 0.9428, 0.766], ["N", 0.5515, 0.1927, 0.7784], ["Be", 0.6241, 0.2606, 0.6951], ["Si", 0.2368, 0.7821, 0.7802], ["O", 0.7794, 0.1714, 0.7848], ["O", 0.8038, 0.6494, 0.9626], ["N", 0.0183, 0.4088, 0.7893], ["O", 0.5551, 0.7142, 0.7663], ["O", 0.5933, 0.5084, 0.7416], ["O", 0.5915, 0.2394, 0.6276], ["Si", 0.0896, 0.3087, 0.803], ["O", 0.988, 0.474, 0.961], ["Si", 0.727, 0.481, 0.7381], ["Si", 0.0799, 0.438, 0.9399], ["N", 0.7132, 0.2117, 0.923], ["O", 0.4191, 0.0256, 0.9237], ["O", 0.5649, 0.4604, 0.6333], ["Si", 0.5864, 0.8192, 0.8465], ["Si", 0.8045, 0.7219, 0.7023], ["O", 0.6799, 0.3397, 0.7224], ["N", 0.202, 0.9117, 0.9596], ["O", 0.8145, 0.9351, 0.7688], ["O", 0.6947, 0.5982, 0.6814], ["O", 0.6269, 0.3297, 0.8806], ["O", 0.7895, 0.0133, 0.9156], ["O", 0.253, 0.3736, 0.8105], ["O", 0.0868, 0.6759, 0.7638], ["N", 0.9756, 0.2077, 0.8309], ["O", 0.4147, 0.584, 0.7211], ["N", 0.3277, 0.1927, 0.6316], ["Si", 0.7901, 0.9075, 0.8929], ["O", 0.443, 0.0691, 0.8414], ["Si", 0.9987, 0.32, 0.6484], ["O", 0.8504, 0.6689, 0.6344], ["N", 0.7028, 0.7734, 0.7214], ["N", 0.5334, 0.4436, 0.798], ["Si", 0.6162, 0.0732, 0.775], ["N", 0.7005, 0.1646, 0.6875], ["Si", 0.5947, 0.8386, 0.6524], ["O", 0.1416, 0.3179, 0.6338], ["Si", 0.9131, 0.4723, 0.8003], ["O", 0.7929, 0.1158, 0.9655], ["N", 0.5283, 0.9327, 0.799], ["Si", 0.3628, 0.4775, 0.94], ["Si", 0.1786, 0.2989, 0.6715], ["O", 0.2231, 0.4665, 0.9603], ["O", 0.0558, 0.6792, 0.6667], ["N", 0.6321, 0.7856, 0.8791], ["N", 0.6479, 0.0162, 0.7419], ["O", 0.6859, 0.814, 0.9645], ["Si", 0.9046, 0.2996, 0.8456], ["O", 0.6619, 0.5556, 0.8463], ["O", 0.767, 0.7134, 0.8018], ["Si", 0.944, 0.6737, 0.7583], ["Si", 0.7986, 0.7824, 0.9512], ["Si", 0.4723, 0.7493, 0.7911], ["O", 0.9752, 0.8242, 0.7701], ["O", 0.6149, 0.751, 0.6281], ["Si", 0.0532, 0.5316, 0.8848], ["O", 0.4466, 0.4463, 0.964], ["N", 0.9342, 0.9821, 0.8718], ["Si", 0.7523, 0.3093, 0.8922], ["Si", 0.0625, 0.9366, 0.8742], ["O", 0.9586, 0.9199, 0.9578], ["Si", 0.4174, 0.9223, 0.8272], ["Si", 0.4945, 0.2884, 0.6453], ["Si", 0.3752, 0.0929, 0.7811], ["O", 0.5566, 0.5063, 0.895], ["N", 0.9287, 0.8451, 0.6793], ["N", 0.3078, 0.6796, 0.7824], ["Be", 0.6157, 0.3621, 0.7864], ["N", 0.416, 0.3125, 0.8492], ["Si", 0.3781, 0.3357, 0.8135], ["O", 0.5584, 0.2531, 0.964], ["Si", 0.1125, 0.9708, 0.9392], ["Si", 0.5622, 0.1416, 0.9419], ["Si", 0.3424, 0.137, 0.8419], ["Si", 0.6208, 0.5999, 0.8156], ["Si", 0.9247, 0.2648, 0.7676], ["O", 0.3316, 0.4392, 0.6749], ["N", 0.8428, 0.208, 0.6335], ["O", 0.5165, 0.2759, 0.6776], ["O", 0.5102, 0.0046, 0.9652], ["Si", 0.9034, 0.0343, 0.838], ["O", 0.1416, 0.5465, 0.9134], ["O", 0.8235, 0.3607, 0.8262], ["N", 0.2416, 0.8256, 0.8185], ["N", 0.8108, 0.4976, 0.7732], ["Si", 0.7208, 0.1023, 0.6572], ["O", 0.1311, 0.6802, 0.8693], ["O", 0.4708, 0.6336, 0.9269], ["Be", 0.903, 0.9629, 0.6645], ["O", 0.9851, 0.6159, 0.8185], ["O", 0.0684, 0.8988, 0.908], ["Si", 0.0992, 0.7337, 0.8391], ["N", 0.0341, 0.298, 0.681], ["O", 0.0388, 0.2121, 0.7739], ["O", 0.3226, 0.7551, 0.9604], ["O", 0.5738, 0.9728, 0.6393], ["O", 0.0175, 0.8092, 0.8527], ["O", 0.4905, 0.7338, 0.6752], ["O", 0.7542, 0.9625, 0.6631], ["O", 0.2143, 0.0583, 0.8642], ["Si", 0.1611, 0.6272, 0.6563], ["O", 0.0416, 0.4837, 0.6367], ["Si", 0.367, 0.5884, 0.6895], ["Si", 0.348, 0.9044, 0.9494], ["O", 0.0078, 0.0365, 0.6358], ["N", 0.8625, 0.639, 0.726], ["Si", 0.9934, 0.7768, 0.6555], ["O", 0.9607, 0.9699, 0.8143], ["N", 0.0068, 0.2698, 0.929], ["O", 0.89, 0.4657, 0.8954], ["O", 0.462, 0.8523, 0.8526], ["O", 0.2271, 0.6, 0.6844], ["N", 0.3098, 0.1586, 0.8062], ["Si", 0.5618, 0.6365, 0.7379], ["Be", 0.6966, 0.5803, 0.6506], ["Be", 0.1422, 0.2423, 0.9242], ["N", 0.1371, 0.9024, 0.6368], ["O", 0.1695, 0.1332, 0.9387], ["O", 0.0454, 0.4248, 0.8606], ["O", 0.1795, 0.1522, 0.6758], ["N", 0.532, 0.6921, 0.8212], ["O", 0.8492, 0.0463, 0.7146], ["Si", 0.834, 0.1582, 0.9329], ["O", 0.7626, 0.7652, 0.9164], ["O", 0.2863, 0.7094, 0.6335], ["Si", 0.7447, 0.9288, 0.7381], ["Si", 0.5648, 0.4228, 0.8667], ["Si", 0.8779, 0.8628, 0.7887], ["O", 0.7347, 0.9613, 0.8388], ["O", 0.887, 0.2812, 0.7353], ["O", 0.2789, 0.3711, 0.9158]]}, "definitions": "The barrier for holes is the channel's valence edge less the insulator's, and that for electrons is the insulator's conduction edge less the channel's. By our own rule, the glass's valence edge passes over one filled level for every 20 anions, which in oxides usually puts it 0.2 to 0.7 eV under the highest, and with nitrogen can put it further. Its conduction edge passes over up to as many empty levels that are spread over fewer than ten atoms.", "notes_on_the_results": {"why_null": "Most of this design's stacks have no gap, so charge can cross their interfaces and pin the line-up. The mean barriers are left null, as are those of each stack with no gap."}, "run_times": ["r²SCAN and HSE06 on the channel's crystal (4 atoms): 11 s on 16 vCPUs (Intel Xeon).", "melt, quench and vibrations of the glass with PET-MAD, 6 runs (127 atoms): 2,268 to 2,309 s each on 4 vCPUs (AMD EPYC).", "r²SCAN relaxation of the glass in the DFT code, 6 runs (127 atoms): 237 to 465 s each on 16 vCPUs (Intel Xeon).", "levels of the glass in the DFT code, once with HSE06 and twice with dielectric-dependent PBE0, 6 runs (127 atoms): 302 to 449 s each on 16 vCPUs (Intel Xeon).", "melt and quench of the insulator on the channel with PET-MAD, 10 runs (306 atoms): 873 to 1,960 s each on 16 vCPUs (AMD EPYC, Intel Xeon).", "r²SCAN relaxation of the stack in the DFT code, 10 runs (396 atoms): 443 to 1,094 s each on 16 vCPUs (Intel Xeon)."]}